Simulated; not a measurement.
{"subject": "Segregation of S in place of Cu to the coincidence interface of Al-terminated θ-CuAl2(001) with Ta-terminated WC-type TaN(0001)", "series": ["Guests in place of Cu at the coincidence interface of Al-terminated θ-CuAl2(001) with Ta-terminated WC-type TaN(0001), in which the guest changes", "S in place of Cu at the interfaces of CuAl2 (θ phase), in which the other material or the faces that meet changes"], "method": "Plane-wave PAW r²SCAN in our DFT code, at a cutoff of 510 eV, with no spin–orbit coupling, zero-point energy or entropy. The periodic cell has 198 sites and one guest for every 1.08 nm² of the interface, 8.5 Å from its images. Its size is fixed, and its second interface, whose atoms are held, is 13.0 Å away across the CuAl2. The learned potential PET-MAD proposed forms at the interface from 41 starts. r²SCAN relaxed 11 of those forms, mostly the likeliest to be lowest. The perfect crystal, in a cell of 96 sites, was searched likewise. Throughout, the perfect crystal included, the guest replaces one Cu atom. It may prefer another sort of site, which isn't compared here. A guest beside a vacancy wasn't tried, and a large one may lie lower there. Nor was it tried on the sites of the TaN or inside that, where it may lie lower. Relaxations ran to 0.015 eV/Å, looser than the program's default, on 4 k-points with a Gaussian smearing of 0.25 eV. Each energy is a single point on 22 k-points, at a smearing of 0.15 eV, with a search for lower electronic states, extrapolated to no smearing. In those the program solves a few k-points and interpolates to the rest, which isn't its default, and the search's trials take a coarser mesh. The other cells' meshes are about as dense. The other methods are such single points on r²SCAN's lowest structures, scaled to their own volume of CuAl2: PBEsol (480 eV, lengths × 1.0011) and RPBE (480 eV, lengths × 1.0199). Neighbours are an element's atoms up to 1.25 times as far as its nearest. A Bader charge is left out where the program warned that the basins are ill-defined. A segregation energy is a form's energy less that of the guest's lowest form in the perfect crystal, so a negative one means that the interface binds it. Whether the guest would dissolve or precipitate isn't tested.", "known_errors": "In our tests on 6 cases at interfaces, twice the area moved the lowest segregation energy by 0.04 eV on average (8% of the mean size, and at most 0.11 eV), and the change in the work of separation by 0.07 eV on average (8% of the mean size, and at most 0.18 eV). Harder searches on other potentials found a form over 0.05 eV lower, in the bulk or at the interface, in none of 20 random cases, and on the faces in 4 of 20. None of those tests had a compound wire or SiO2. ", "lab_check": "Too few measurements could be compared to pass or fail our segregation energies at interfaces. Against the only one, a loosely measured enthalpy at Al's interface with Al₂O₃, r²SCAN bound the guest too weakly, by 57% of the measured size.", "clean_interface": {"method": "r²SCAN", "surface_cells_of_wire_and_partner": [3, 15], "angle_between_their_shortest_lattice_vectors_deg": 15.0, "wire_strain_percent": 0, "partner_principal_strains_percent": [0.1, -3.7], "wire_thickness_A": 13.0, "partner_thickness_A": 11.0, "wire_atoms_in_a_full_layer": 18, "wire_atoms_added_at_the_interface": 3, "wires_outer_layers": [{"atoms": 15, "spacing_from_the_partners_first_layer_A": 2.29}], "pairs_across_the_interface": {"Al-N": {"shortest_A": 3.65}, "Al-Ta": {"shortest_A": 2.73, "within_3.49_A": {"pairs_per_nm2": 41.7, "mean_A": 2.83}}, "Cu-Ta": {"shortest_A": 4.0}}, "work_of_separation_J_m2": 4.26, "parted_face": "The faces keep the interface's own arrangement or number of atoms, so they aren't both perfect.", "work_of_adhesion_against_a_perfect_face_J_m2": 3.75, "work_of_parting_one_layer_within_the_wire_J_m2": 2.36, "found_by": "learned potentials' searches over translations and the number of the wire's formula units, with the lowest forms relaxed in r²SCAN. The orientation and termination were chosen, and the interface was kept sharp.", "antisites": "Unlike atoms of the wire have changed places beside the clean interface, so some may lie on the other element's sites. Sites here are named by their atoms in the clean cell. So a guest or vacancy in such an atom's place is really on the other sublattice, and its binding includes that antisite's removal, while the other element in its place restores the crystal's order."}, "in_the_perfect_crystal": [{"form": "off its site, with one Cu site left empty 2.8 Å away", "r²SCAN": {"site_without_the_guest": {"neighbours": "2 Cu at a mean 2.40 Å and 8 Al at a mean 2.56 Å", "Voronoi_volume_A3": 12.1}, "guest_off_that_site_A": 2.8, "guest_to_neighbours_A": {"Al": [2.24, 2.24, 2.31, 2.31]}, "guest_Voronoi_volume_A3": 15.3, "largest_move_of_the_host_A": 0.62}}], "at_the_interface": [{"form": "off its site, 3.3 Å from the plane, with one Cu site (the roomiest) left empty 1.8 Å away", "such_places_per_nm2": 0.93, "r²SCAN": {"site_without_the_guest": {"neighbours": "7 Al at a mean 2.68 Å and 3 Cu at a mean 2.71 Å", "Voronoi_volume_A3": 14.5}, "guest_off_that_site_A": 1.83, "guest_to_neighbours_A": {"Cu": [2.2], "Al": [2.26, 2.36, 2.39, 2.74]}, "guest_Voronoi_volume_A3": 16.8, "largest_move_of_the_host_A": 0.41, "guest_Bader_charge_e": -1.7, "segregation_energy_eV": -1.4}}, {"form": "off its site, 3.4 Å from the plane, with one Cu site (the tightest) left empty 1.9 Å away", "such_places_per_nm2": 0.93, "r²SCAN": {"site_without_the_guest": {"neighbours": "2 Cu at a mean 2.43 Å and 7 Al at a mean 2.50 Å", "Voronoi_volume_A3": 12.4}, "guest_off_that_site_A": 1.9, "guest_to_neighbours_A": {"Al": [2.28, 2.38, 2.45, 2.47], "Cu": [2.42]}, "guest_Voronoi_volume_A3": 16.2, "largest_move_of_the_host_A": 1.56, "segregation_energy_eV": -1.35}}, {"form": "off its site, 3.1 Å from the plane, with one Cu site left empty 2.1 Å away", "such_places_per_nm2": 0.93, "r²SCAN": {"site_without_the_guest": {"neighbours": "6 Al at a mean 2.54 Å and 3 Cu at a mean 2.46 Å", "Voronoi_volume_A3": 13.0}, "guest_off_that_site_A": 2.1, "guest_to_neighbours_A": {"Al": [2.28, 2.33, 2.42, 2.63, 2.72, 2.83], "Cu": [3.02, 3.06, 3.61, 3.66]}, "guest_Voronoi_volume_A3": 16.1, "largest_move_of_the_host_A": 1.14, "guest_Bader_charge_e": -1.88, "segregation_energy_eV": -1.26}}, {"form": "off its site, 3.1 Å from the plane, with one Cu site left empty 3.1 Å away", "such_places_per_nm2": 0.93, "r²SCAN": {"site_without_the_guest": {"neighbours": "1 Cu at a mean 2.37 Å and 8 Al at a mean 2.54 Å", "Voronoi_volume_A3": 12.7}, "guest_off_that_site_A": 3.15, "guest_to_neighbours_A": {"Al": [2.21, 2.25, 2.26, 2.54]}, "guest_Voronoi_volume_A3": 16.4, "largest_move_of_the_host_A": 0.65, "segregation_energy_eV": -0.81}}, {"form": "off its site, 2.2 Å from the plane, with one Cu site left empty 3.0 Å away", "such_places_per_nm2": 0.93, "r²SCAN": {"site_without_the_guest": {"neighbours": "7 Al at a mean 2.46 Å and 1 Cu at a mean 2.44 Å", "Voronoi_volume_A3": 12.9}, "guest_off_that_site_A": 2.99, "guest_to_neighbours_A": {"Al": [2.27, 2.29, 2.35, 2.4]}, "guest_Voronoi_volume_A3": 16.2, "largest_move_of_the_host_A": 0.42, "segregation_energy_eV": -0.65}}], "lowest_form": {"segregation_energy_eV": {"r²SCAN": -1.4, "PBEsol": -1.52, "RPBE": -1.31}, "agreement": "The methods agree on the sign. In r²SCAN, PBEsol and RPBE the interface binds the guest. They span 0.21 eV, or 14% of the largest.", "second_code": "On the same structures and the relaxations' k-points, VASP's r²SCAN differs from our DFT code's by +0.033 eV, or 2.4% of the value."}, "cohesion": {"method": "The cell is parted between its two materials by 13 Å of vacuum, with a dipole correction, and relaxed. The change in the work of separation is the guest's energy on the faces less that in its lowest form at the interface (Rice and Wang's measure), so a positive one strengthens it and a negative one embrittles it. This is ideal brittle parting, with no plasticity, and it matters only as far as the guest gathers there. r²SCAN relaxed 4 of the potential's forms on the faces. The two materials stay joined at the cell's second interface.", "lab_check": "This sort missed its lab check, of the sign of a guest's effect on adhesion. With the guest in the lowest form that counted on either face, r²SCAN (in some cases r²SCAN+rVV10) had the right sign in 12 of 13 cases where it lowers a measured adhesion, and in 6 of 11 where it raises one (3 of 11 before we found values on oxides' faces unsound, and stopped counting them). With the guest kept on the wire's face those were 9 of 13 and 9 of 11. Most of the measurements are loose, and a bare face can be far more reactive than a real one.", "doubts": ["Some of these results are doubtful; see the notes after them."], "with_the_guest_on_the_face_of_the_wire": {"form": "in place of Cu, in the outermost plane of the face of CuAl2", "r²SCAN": {"site_without_the_guest": {"neighbours": "6 Al at a mean 2.45 Å and 1 Cu at a mean 2.71 Å"}, "guest_off_that_site_A": 1.4, "guest_to_neighbours_A": {"Al": [2.33, 2.36, 2.36]}, "largest_move_of_the_host_A": 2.11, "guest_Bader_charge_e": -1.63, "change_in_work_function_eV": -0.04, "segregation_energy_eV": -3.44}, "change_in_work_of_separation_eV_per_guest": {"r²SCAN": -2.04, "PBEsol": -1.86, "RPBE": -1.82}, "at_this_coverage": {"r²SCAN": {"J_m2": -0.3, "percent_of_the_clean_work": -7.1}}, "agreement": "The methods agree on the sign. In r²SCAN, PBEsol and RPBE it lowers the work of this parting, which may not be the easiest. They span 0.22 eV, or 11% of the largest."}, "with_the_guest_on_the_face_of_the_other_material": "No form there counted, so there's no value, though that parting may be the easier one.", "notes_on_the_results": {"doubts": ["Relaxed again without the guest, the host of the form on the CuAl2 ends in another form, 0.11 eV below the clean parted cell in r²SCAN. The guest's energies there count from that host. If it takes that form only once the guest has gone, they're too high by as much.", "A form that counts on the faces moves three or more of the host's atoms by over 0.6 Å in this narrow cell, so its energy may depend on the coverage. ", "In r²SCAN, on the faces, the cell without the guest is magnetic, which may be an artefact.", "The clean CuAl2 parts more easily within itself, so this isn't where the joint would break, and its own atoms may also gain by staying on the other face.", "So its faces are metastable, and the value of a guest that disturbs them is unsure by up to about 1.5 eV."]}}, "structure": {"about": "The lowest form at the interface, relaxed in r²SCAN, in Å, from the guest outwards. The interface is normal to z.", "cell": [[6.001, 6.001, 0.0], [-12.001, 6.001, 0.0], [-0.927, -0.064, 23.993]], "atoms": "S 0.00 0.00 0.00; Cu -0.47 0.36 -2.12; Al 0.02 -0.09 2.26; Al 0.47 -2.11 -0.95; Al 1.81 1.29 -0.90; Al -1.91 1.93 -0.35; Al -0.81 2.71 2.11; Al -2.74 0.75 2.11; Al 2.08 1.90 2.14; Al -1.97 -2.16 2.11; Al 2.89 -0.91 2.07; Al 1.65 -0.68 -3.21; Al 0.82 -2.91 2.09; Cu 2.51 -2.68 0.36; Al -3.64 -0.34 -0.60; Al 3.58 -0.74 -0.84; Al 0.23 3.82 -0.82; Al -1.22 -1.79 -3.37; Al 0.61 2.39 -3.17; Al -2.51 1.33 -3.02; Cu 2.61 -2.72 -2.07; Cu -3.54 -2.67 0.27; Cu -0.43 0.27 -4.45; Cu -3.25 -2.54 -2.03; Ta -1.13 1.10 4.41; Ta 1.68 0.29 4.38; Ta -0.32 -1.72 4.39; Al 4.52 2.14 -0.53; Al 3.63 1.34 -3.23; Al 0.65 -3.72 -3.35; Cu -3.35 3.41 -1.79; Al 1.70 -4.79 -0.80; Al -4.68 -1.36 2.06; Al -4.83 2.16 -0.30; Al -3.52 3.44 2.15; Al -4.28 -0.64 -3.23; Ta 0.87 3.09 4.38; Al 4.84 1.14 2.19; Ta -3.12 -0.90 4.39; Al -1.31 4.32 -3.16; Ta 2.48 -2.51 4.41; Al 3.71 -3.76 2.13; Cu 5.69 0.04 0.27; Al 1.68 1.26 -5.38; Al -2.16 5.37 -0.73; N 0.07 -0.10 5.86; Cu 2.62 -2.78 -4.47; Al 4.45 -3.87 -0.58; Al 4.63 -1.69 -3.34; Cu 5.59 0.40 -2.07; Al -1.33 2.37 -5.32; Al 0.65 -1.70 -5.73; Cu -6.02 0.04 0.42; Cu -3.32 -2.64 -4.42; Al -5.55 1.56 2.19; Ta -1.92 3.89 4.40; Ta 3.67 2.29 4.42; Ta -3.92 1.88 4.41; Ta 4.48 -0.52 4.39; Ta 0.48 -4.51 4.39; Al 5.73 -1.70 2.07; Cu -3.35 3.34 -4.25; Cu 5.92 -1.96 -1.31; Cu -4.29 4.71 0.20; Cu -6.18 0.34 -1.93; N 2.06 1.90 5.86; N -0.73 2.70 5.87; Al 3.50 -0.56 -5.46; N -2.73 0.70 5.87; N -1.93 -2.10 5.87; N 2.87 -0.89 5.86; N 0.86 -2.89 5.86; Al -2.17 -0.90 -6.29; Al -5.41 2.43 -3.18; Al 3.57 -4.82 -3.11; Cu -0.18 0.61 -6.77; Al -4.07 1.09 -5.40; Al 0.61 4.30 -5.40; Cu 5.69 0.35 -4.50; Ta -5.92 -0.11 4.40; Ta -1.12 1.10 7.31; Ta 1.67 0.30 7.31; Ta -0.33 -1.70 7.31; Ta 5.28 -3.30 4.38; Ta 3.28 -5.31 4.37; N -4.73 -1.30 5.86; N -3.53 3.50 5.87; Cu -6.36 0.35 -4.31; N 4.87 1.10 5.86; Al 4.63 2.29 -5.76; Cu 2.34 3.11 -6.78; Cu 2.96 -2.48 -6.79; N 3.67 -3.70 5.85; Al 1.52 -4.58 -6.22; Al 7.61 0.34 2.10; Al -7.68 -0.53 2.10; Ta 0.87 3.10 7.30; Ta -3.13 -0.90 7.30; Ta 2.47 -2.50 7.29; Cu -3.41 3.14 -6.65; Al 4.75 -3.65 -5.47; Al -2.51 5.49 -5.50; N -5.54 1.50 5.86; Al 7.61 -0.67 -3.07; N 5.67 -1.69 5.86; Al -1.03 3.95 -7.39; Al 1.57 -0.76 -8.31; Ta 3.67 2.30 7.31; Ta -1.92 3.90 7.30; Ta -3.93 1.90 7.30; Ta 4.47 -0.50 7.30; Ta 0.47 -4.50 7.29; Ta 7.28 -1.31 4.41; Cu 5.40 -0.03 -6.81; Cu -0.78 -0.59 -8.69; N 0.07 -0.10 8.77; Al 0.95 1.97 -8.51; Al -0.15 -2.91 -8.30; Al 6.68 -1.72 -5.48; Al -1.80 1.54 -8.50; Cu -6.15 0.42 -6.68; Al 3.69 1.36 -8.31; N -0.73 2.70 8.76; N -2.73 0.70 8.76; N 2.07 1.90 8.77; N -1.93 -2.10 8.76; N 2.87 -0.89 8.75; N 0.87 -2.89 8.75; Cu -2.47 -2.28 -8.69; Ta -5.93 -0.10 7.30; Al 4.10 -1.18 -8.55; N -7.53 -0.50 5.86; Ta 5.28 -3.30 7.29; Ta 3.28 -5.30 7.29; Cu 2.19 -3.39 -8.77; N 7.67 0.30 5.86; Al -4.61 -1.27 -8.48; Al -4.63 1.57 -8.52; Cu -2.93 3.65 -8.87; N -4.73 -1.30 8.75; N -3.52 3.50 8.75; N 4.87 1.11 8.75; N 3.67 -3.70 8.74; Ta -1.12 1.10 10.22; Al 4.66 -3.81 -8.41; Ta 1.67 0.30 10.23; Ta -0.33 -1.70 10.22; Ta 7.28 -1.30 7.29; N -5.53 1.50 8.75; N 5.67 -1.70 8.74; Ta 0.87 3.10 10.22; Ta -3.13 -0.90 10.21; Ta 2.47 -2.49 10.19; Cu 6.33 0.76 -8.77; Al 6.74 -1.72 -8.41; Ta -0.21 1.14 -10.89; Ta 0.62 -1.65 -10.84; Ta -3.92 1.90 10.20; Ta 2.61 0.35 -10.79; Ta 3.67 2.31 10.22; Ta -1.92 3.90 10.22; Cu -6.71 -0.13 -8.87; Ta -2.24 -0.81 -10.88; Ta 0.47 -4.49 10.18; Ta 4.47 -0.50 10.19; Ta 1.82 3.17 -10.88; Ta -3.02 1.96 -10.92; Ta -0.99 3.95 -10.80; N -7.53 -0.50 8.75; N 7.67 0.30 8.74; N 0.09 -0.10 11.68; Ta 3.42 -2.45 -10.92; Ta -5.93 -0.10 10.20; Ta 1.41 -4.45 -10.95; Ta 3.28 -5.30 10.18; Ta 5.28 -3.30 10.19; N -2.73 0.71 11.63; N -0.73 2.71 11.66; Ta 4.61 2.34 -10.84; N 2.08 1.90 11.68; Ta -5.01 -0.02 -10.92; N 0.88 -2.89 11.63; N 2.87 -0.89 11.64; N -1.93 -2.08 11.68; Ta 5.40 -0.46 -10.91; Al 8.80 0.14 -8.51; Ta 7.28 -1.30 10.18; N -4.73 -1.29 11.63; Ta -5.82 2.78 -10.86; N 4.87 1.10 11.63; N -3.52 3.52 11.66; N 3.68 -3.69 11.61; Ta 4.16 -5.21 -10.94; N -5.54 1.52 11.62; N 5.67 -1.70 11.61; Ta 8.16 -1.20 -10.93; N -7.53 -0.50 11.65; N 7.67 0.31 11.59"}, "run_times": ["relaxations with the learned potential PET-MAD, which propose the guest's sites, 3 runs (96 to 198 atoms): 96 to 398 s each on 16 vCPUs (AMD EPYC, Intel Xeon).", "r²SCAN relaxation in our DFT code, 7 runs (96 atoms): 94 to 540 s each on 8 vCPUs (AMD EPYC, Intel Xeon).", "r²SCAN single point, with a search for lower electronic states, in our DFT code, 2 runs (96 atoms): 273 to 359 s each on 8 vCPUs (AMD EPYC).", "PBEsol stresses of the perfect crystal, for its lattice, in our DFT code (6 atoms): 51 s on 16 vCPUs (AMD EPYC).", "PBEsol single point, with a search for lower electronic states, in our DFT code, 2 runs (96 atoms): 176 to 186 s each on 8 vCPUs (AMD EPYC, Intel Xeon).", "RPBE stresses of the perfect crystal, for its lattice, in our DFT code (6 atoms): 49 s on 16 vCPUs (AMD EPYC).", "RPBE single point, with a search for lower electronic states, in our DFT code, 2 runs (96 atoms): 177 to 235 s each on 8 vCPUs (AMD EPYC).", "r²SCAN relaxation in our DFT code, 10 runs (198 atoms): 16 to 57 s each on one H100.", "r²SCAN relaxation in our DFT code, 19 runs (198 atoms): 348 to 1,901 s each on 16 vCPUs (AMD EPYC, AMD EPYC 9755, Intel Xeon, Intel Xeon 6975P-C).", "r²SCAN single point, with a search for lower electronic states, in our DFT code, 9 runs (198 atoms): 61 to 606 s each on one H100.", "PBEsol single point, with a search for lower electronic states, in our DFT code (198 atoms): 1,001 s on 16 vCPUs (Intel Xeon).", "PBEsol single point, with a search for lower electronic states, in our DFT code, 4 runs (198 atoms): 44 to 82 s each on one H100.", "RPBE single point, with a search for lower electronic states, in our DFT code (198 atoms): 1,439 s on 16 vCPUs (Intel Xeon).", "RPBE single point, with a search for lower electronic states, in our DFT code, 4 runs (198 atoms): 32 to 220 s each on one H100."]}